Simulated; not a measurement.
{"formula": "UO2F2", "space_group": "R-3m", "property": "one free layer's structure and bands, and the energy to peel it off the crystal", "method": {"name": "r²SCAN+rVV10, with HSE06 for the gap that is marked so", "program": "dft", "known_error": "In our tests its exfoliation energies lay within the wide scatter of measurements for three crystals and 35% under the one measurement for a fourth, the gaps of 11 monolayers were on average a fifth narrower than tunnelling spectra give on a substrate (which itself narrows them), and the ionisation energies of three dichalcogenides were within 0.15 eV of the usual values on a substrate, so that with the narrow gaps their affinities came out 0.4 to 0.6 eV too large, while wide-gap BN's ionisation energy was 1.5 eV too small. Those tests were all without HSE06."}, "notes": ["The layer's other figures leave out spin–orbit coupling.", "The shortest contact between the crystal's layers is O–O.", "The layer was relaxed with about 14 Å of vacuum between its images, keeping its symmetry, and wasn't tested for distortions or unstable vibrations. Its cell is converged to about 0.3% by its stress, with any steps made between relaxations in fixed cells.", "The space group and the ground state are the bulk crystal's, as are the sizes of the errors in the later notes, though their warnings about the method hold for the layer too.", "The remaining notes are on the crystal's structure and ground state.", "Where empty 5f levels set the gap, that in r²SCAN+rVV10 can be far narrower than a hybrid functional's, and we haven't tested it against measurement.", "With spin–orbit coupling a gap in r²SCAN+rVV10 is usually too narrow, so it needn't be nearer the real one than the gap without."], "caution": "Some of these results are doubtful; see the notes after them.", "structure": {"free_layer": {"layer_group_in_its_standard_setting": "p6/mmm", "cell": {"a": 4.208, "b": 4.208, "gamma": 120.0}, "columns": ["element", "x", "y", "height_Å"], "atoms": [["U", 0.0, 0.0, 0.0], ["O", 0.0, 0.0, -1.748], ["O", 0.0, 0.0, 1.748], ["F", 0.3333, 0.6667, 0.0], ["F", 0.6667, 0.3333, 0.0]], "relaxed_in": "r²SCAN+rVV10"}, "bulk_crystal": {"cell": {"a": 4.208, "c": 14.994}, "sites": [["U", "3a", 0, 0, 0], ["O", "6c", 0, 0, 0.1166], ["F", "6c", 0, 0, 0.3361]], "relaxed_in": "r²SCAN+rVV10", "starting_structure": "a calculated one from the Materials Project"}}, "values": {"exfoliation_energy_meV_per_Å2": 12.5, "exfoliation_energy_meV_per_atom": 38, "layer_band_gap_eV": 2.81, "layer_gap_is_direct": null, "layer_least_direct_gap_eV": 2.83, "layer_least_direct_gap_at": "Γ", "layer_band_gap_hse06_eV": 5.1, "layer_band_gap_with_spin_orbit_eV": 2.27, "layer_ionisation_energy_eV": 9.21, "layer_electron_affinity_eV": 6.4, "layer_magnetic_order": "none", "layer_thickness_between_outermost_nuclei_Å": 3.5, "layer_strain_when_freed_percent": 0.0, "layer_spacing_in_the_crystal_Å": 5.0, "shortest_contact_between_layers_Å": 2.86}, "ground_state": {"method": "r²SCAN+rVV10", "program": "dft", "energy_above_hull_meV_per_atom": 0, "magnetic_order": "none"}, "notes_on_the_results": {"notes": ["The layer's gap comes out indirect, with its valence top at Γ and its conduction bottom at K, but by under 0.1 eV, too little for the method to settle.", "In HSE06, by the DFT code, at the same positions and without spin–orbit coupling, the layer's gap is 5.10 eV, direct or nearly so. Spin–orbit coupling, which is left out, may narrow this gap, as it does those of UO₃'s forms by 0.4 to 1.0 eV (Wei et al., 2025). Without it, HSE06's gaps for four of those are 0.3 to 1.3 eV wider than the measured ones. A uranyl group also absorbs light from about 2.5 eV (Skrodzki et al., 2018, Sci. Rep. 8, 11629), by an excitation within the group, which a band gap leaves out. The crystal's gap in HSE06 is 5.00 eV.", "In the DFT code's r²SCAN+rVV10, the layer's gap is 2.27 eV with spin–orbit coupling and 2.81 eV without.", "The remaining notes are on the crystal's structure and ground state.", "Learned potentials relaxed some other structures of this formula and put them higher, and DFT didn't calculate them, so one may still be lower."]}, "run_times": {"this_property": ["r²SCAN+rVV10 single point, 7 runs (5 atoms): from 7 s (6×6×6 k-mesh) to 28 s (36 k-points, cell with vacuum) on 4 vCPUs (Intel Xeon), summing to 1.9 min.", "r²SCAN+rVV10 relaxation in a fixed cell, 2 runs (5 atoms, 36 k-points, cell with vacuum): 30 s (3 steps) and 49 s (5 steps) on 4 vCPUs (Intel Xeon).", "r²SCAN+rVV10 single point with band energies, 4 runs (5 atoms, 36 k-points, cell with vacuum): from 10 s (bands at 47 k-points) to 18 s (bands at 25 k-points) on 4 vCPUs (Intel Xeon), summing to 62 s.", "HSE06 single point with band energies, 2 runs (5 atoms): 35 s (196 k-points, bands at 1 k-point) and 2.8 min (72 k-points, bands at 2 k-points, cell with vacuum) on 16 vCPUs (Intel Xeon).", "r²SCAN+rVV10+SOC single point with band energies (5 atoms, 50 k-points, bands at 9 k-points, cell with vacuum): 73 s on 4 vCPUs (Intel Xeon).", "r²SCAN+rVV10+SOC single point with band energies (5 atoms, 50 k-points, with a search for the band edges over many further k-points, cell with vacuum): 16 s on 16 vCPUs (Intel Xeon).", "Together these used 81 vCPU-minutes."]}}